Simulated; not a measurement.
{"formula": "GaTe", "space_group": "C2/m", "property": "shifts of the vibrations at Γ with pressure", "method": {"name": "harmonic modes at Γ, from force constants by displacements in r²SCAN+rVV10, in cells with 2% less and more volume, with the shape and atoms relaxed", "program": "The DFT code, with our own scripts for the modes and their slopes", "known_error": "In our tests on 14 insulators without moments, half of 62 measured slopes, all under 10 cm⁻¹ per GPa, were met within 0.4, and nine in ten within 1.1."}, "notes": ["A Grüneisen parameter is −d ln ν/d ln V, and a slope is that times the frequency over the bulk modulus, both at zero pressure and 0 K.", "Under 50 cm⁻¹ neither a Grüneisen parameter nor a slope counts as a value, since a small error in the forces can change them much.", "In our tests, two codes' Grüneisen parameters differed by up to 0.15 for lines above 170 cm⁻¹, and mostly by up to 0.4 for those from 90 to 150, and none under 90 was compared. For a line near 90 cm⁻¹ that pressure softens fast, they were −5.9 and −4.4.", "Polar modes are taken at their transverse frequencies.", "The cell's angles change too, so the axes' changes needn't add up to the volume's.", "The values leave out spin–orbit coupling.", "The remaining notes are on the crystal's structure and ground state.", "The gap in r²SCAN+rVV10 is typically 20 to 30% too narrow, by our tests."], "values": {"highest_mode_slope_cm-1_per_GPa": 4.5, "highest_mode_gruneisen_parameter": 0.31, "least_gruneisen_parameter_of_modes_from_50_cm-1": -0.3, "modes": [{"frequency_cm-1": 41, "symmetry": "Ag", "allowed_in": "Raman", "gruneisen_parameter": null, "slope_cm-1_per_GPa": null, "kinetic_energy_and_motion": "Te 64%, Ga 36%"}, {"frequency_cm-1": 42, "symmetry": "Bg", "allowed_in": "Raman", "gruneisen_parameter": null, "slope_cm-1_per_GPa": null, "kinetic_energy_and_motion": "Te 65%, Ga 35%"}, {"frequency_cm-1": 42, "symmetry": "Bu", "allowed_in": "infrared", "gruneisen_parameter": null, "slope_cm-1_per_GPa": null, "kinetic_energy_and_motion": "Te 63%, Ga 37%"}, {"frequency_cm-1": 52, "symmetry": "Au", "allowed_in": "infrared", "gruneisen_parameter": -0.3, "slope_cm-1_per_GPa": -0.7, "kinetic_energy_and_motion": "Te 64%, Ga 36%"}, {"frequency_cm-1": 53, "symmetry": "Ag", "allowed_in": "Raman", "gruneisen_parameter": 0.1, "slope_cm-1_per_GPa": 0.4, "kinetic_energy_and_motion": "Te 71%, Ga 29%"}, {"frequency_cm-1": 58, "symmetry": "Bg", "allowed_in": "Raman", "gruneisen_parameter": 0.3, "slope_cm-1_per_GPa": 0.8, "kinetic_energy_and_motion": "Te 62%, Ga 38%"}, {"frequency_cm-1": 65, "symmetry": "Bg", "allowed_in": "Raman", "gruneisen_parameter": -0.1, "slope_cm-1_per_GPa": -0.1, "kinetic_energy_and_motion": "Te 65%, Ga 35%"}, {"frequency_cm-1": 67, "symmetry": "Ag", "allowed_in": "Raman", "gruneisen_parameter": 0.2, "slope_cm-1_per_GPa": 0.9, "kinetic_energy_and_motion": "Te 63%, Ga 37%"}, {"frequency_cm-1": 70, "symmetry": "Au", "allowed_in": "infrared", "gruneisen_parameter": 0.1, "slope_cm-1_per_GPa": 0.4, "kinetic_energy_and_motion": "Te 62%, Ga 38%"}, {"frequency_cm-1": 77, "symmetry": "Ag", "allowed_in": "Raman", "gruneisen_parameter": 0.7, "slope_cm-1_per_GPa": 2.7, "kinetic_energy_and_motion": "Te 64%, Ga 36%"}, {"frequency_cm-1": 92, "symmetry": "Bu", "allowed_in": "infrared", "gruneisen_parameter": 0.0, "slope_cm-1_per_GPa": 0.1, "kinetic_energy_and_motion": "Te 61%, Ga 39%"}, {"frequency_cm-1": 93, "symmetry": "Bu", "allowed_in": "infrared", "gruneisen_parameter": 0.6, "slope_cm-1_per_GPa": 2.6, "kinetic_energy_and_motion": "Te 78%, Ga 22%"}, {"frequency_cm-1": 110, "symmetry": "Ag", "allowed_in": "Raman", "gruneisen_parameter": 0.8, "slope_cm-1_per_GPa": 4.7, "kinetic_energy_and_motion": "Te 94%"}, {"frequency_cm-1": 116, "symmetry": "Bu", "allowed_in": "infrared", "gruneisen_parameter": 0.9, "slope_cm-1_per_GPa": 5.1, "kinetic_energy_and_motion": "Te 92%"}, {"frequency_cm-1": 116, "symmetry": "Ag", "allowed_in": "Raman", "gruneisen_parameter": 0.7, "slope_cm-1_per_GPa": 3.9, "kinetic_energy_and_motion": "Te 96%"}, {"frequency_cm-1": 143, "symmetry": "Bu", "allowed_in": "infrared", "gruneisen_parameter": 0.4, "slope_cm-1_per_GPa": 2.9, "kinetic_energy_and_motion": "Te 51%, Ga 49%"}, {"frequency_cm-1": 154, "symmetry": "Ag", "allowed_in": "Raman", "gruneisen_parameter": 0.5, "slope_cm-1_per_GPa": 4.3, "kinetic_energy_and_motion": "Te 57%, Ga 43%; stretches Ga–Te"}, {"frequency_cm-1": 161, "symmetry": "Bu", "allowed_in": "infrared", "gruneisen_parameter": 0.3, "slope_cm-1_per_GPa": 2.9, "kinetic_energy_and_motion": "Ga 58%, Te 42%; stretches Ga–Te"}, {"frequency_cm-1": 165, "symmetry": "Bg", "allowed_in": "Raman", "gruneisen_parameter": 0.6, "slope_cm-1_per_GPa": 4.9, "kinetic_energy_and_motion": "Ga 65%, Te 35%; stretches Ga–Te"}, {"frequency_cm-1": 167, "symmetry": "Au", "allowed_in": "infrared", "gruneisen_parameter": 0.6, "slope_cm-1_per_GPa": 4.8, "kinetic_energy_and_motion": "Ga 63%, Te 37%; stretches Ga–Te"}, {"frequency_cm-1": 170, "symmetry": "Bg", "allowed_in": "Raman", "gruneisen_parameter": 0.55, "slope_cm-1_per_GPa": 4.8, "kinetic_energy_and_motion": "Ga 63%, Te 37%; stretches Ga–Te"}, {"frequency_cm-1": 172, "symmetry": "Au", "allowed_in": "infrared", "gruneisen_parameter": 0.57, "slope_cm-1_per_GPa": 5.0, "kinetic_energy_and_motion": "Ga 64%, Te 36%; stretches Ga–Te"}, {"frequency_cm-1": 176, "symmetry": "Au", "allowed_in": "infrared", "gruneisen_parameter": 0.51, "slope_cm-1_per_GPa": 4.6, "kinetic_energy_and_motion": "Ga 64%, Te 36%; stretches Ga–Te"}, {"frequency_cm-1": 177, "symmetry": "Bg", "allowed_in": "Raman", "gruneisen_parameter": 0.58, "slope_cm-1_per_GPa": 5.2, "kinetic_energy_and_motion": "Ga 64%, Te 36%; stretches Ga–Te"}, {"frequency_cm-1": 179, "symmetry": "Ag", "allowed_in": "Raman", "gruneisen_parameter": 0.57, "slope_cm-1_per_GPa": 5.2, "kinetic_energy_and_motion": "Ga 71%, Te 29%; stretches Ga–Te"}, {"frequency_cm-1": 197, "symmetry": "Bu", "allowed_in": "infrared", "gruneisen_parameter": 0.31, "slope_cm-1_per_GPa": 3.1, "kinetic_energy_and_motion": "Ga 71%, Te 29%; stretches Ga–Te"}, {"frequency_cm-1": 206, "symmetry": "Bu", "allowed_in": "infrared", "gruneisen_parameter": 0.29, "slope_cm-1_per_GPa": 3.1, "kinetic_energy_and_motion": "Ga 70%, Te 30%; stretches Ga–Te"}, {"frequency_cm-1": 210, "symmetry": "Ag", "allowed_in": "Raman", "gruneisen_parameter": 0.27, "slope_cm-1_per_GPa": 3.0, "kinetic_energy_and_motion": "Ga 75%, Te 25%; stretches Ga–Te"}, {"frequency_cm-1": 213, "symmetry": "Ag", "allowed_in": "Raman", "gruneisen_parameter": 0.3, "slope_cm-1_per_GPa": 3.3, "kinetic_energy_and_motion": "Ga 73%, Te 27%; stretches Ga–Te"}, {"frequency_cm-1": 216, "symmetry": "Bu", "allowed_in": "infrared", "gruneisen_parameter": 0.36, "slope_cm-1_per_GPa": 4.0, "kinetic_energy_and_motion": "Ga 80%, Te 20%; stretches Ga–Te"}, {"frequency_cm-1": 269, "symmetry": "Ag", "allowed_in": "Raman", "gruneisen_parameter": 0.34, "slope_cm-1_per_GPa": 4.7, "kinetic_energy_and_motion": "Ga 96%"}, {"frequency_cm-1": 277, "symmetry": "Bu", "allowed_in": "infrared", "gruneisen_parameter": 0.33, "slope_cm-1_per_GPa": 4.7, "kinetic_energy_and_motion": "Ga 95%"}, {"frequency_cm-1": 285, "symmetry": "Ag", "allowed_in": "Raman", "gruneisen_parameter": 0.31, "slope_cm-1_per_GPa": 4.5, "kinetic_energy_and_motion": "Ga 94%"}], "bulk_modulus_GPa": 20, "percent_change_of_axes_for_1_percent_of_volume": {"a": 0.61, "b": 0.11, "c": 0.45}}, "measured": ["The measured highest Raman-active phonon that isn't an LO mode is 284 cm⁻¹, at room temperature, by Raman spectroscopy, on a single crystal (Hoang et al., Scientific Reports, 2021).", "A measured frequency includes anharmonicity, which a harmonic one leaves out, and a mode that the measurement doesn't see can lie higher.", "Measured: bulk modulus 30 GPa (lattice constants under pressure).", "Measured: bulk modulus 36.1 GPa (high-pressure diffraction)."], "structure": {"cell": {"a": 17.595, "b": 4.084, "c": 10.543, "beta": 105.3}, "sites": [["Ga", "4i", 0.0629, 0, 0.0824], ["Ga", "4i", 0.2604, 0, 0.6986], ["Ga", "4i", 0.3623, 0, 0.583], ["Te", "4i", 0.0409, 0, 0.3253], ["Te", "4i", 0.3395, 0, 0.3249], ["Te", "4i", 0.345, 0, 0.9482]], "relaxed_in": "r²SCAN+rVV10", "starting_structure": "a measured one from the Crystallography Open Database"}, "ground_state": {"method": "r²SCAN+rVV10", "program": "dft", "energy_above_hull_meV_per_atom": 0, "magnetic_order": "none"}, "notes_on_the_results": {"notes": ["A separate calculation of its harmonic spectrum, by frozen waves, found no imaginary mode at its own wavevectors."]}, "run_times": {"this_property": ["r²SCAN+rVV10 relaxation in a fixed cell, 9 runs (12 atoms, 120 k-points): from 13 s (1 step) to 26 s (5 steps) on 16 vCPUs (AMD EPYC), summing to 3.0 min.", "r²SCAN+rVV10 finite-difference Γ-point phonons with their ground state, 4 runs (12 atoms): from 2.2 min (60 k-points) to 9.2 min (288 k-points) on 16 vCPUs (AMD EPYC), summing to 26 min.", "Together these used 7.9 vCPU-hours."]}}